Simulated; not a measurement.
{"material": "amorphous SiO₂/largely crystalline HfO₂ with an oxide layer of 75% Y and 25% Eu", "family": "dipole layers between amorphous silica and largely crystalline hafnia", "design": {"dopant": "Y", "codopant": "Eu", "share": 25}, "added_cations_1e14_per_cm2": {"Eu": 1.81, "Y": 5.44}, "method": "Learned potentials made this structure. NEP89 quenched the two films, and PET-MAD relaxed them, and then, with every mass set to 25 u, melted the middle of the stack at 5000 K, held it at 3200 K for 4.5 ps, cooled it to 1400 K in 9 ps and then to 100 K, and relaxed it. r²SCAN in VASP at 420 eV (PAW, Γ point, dipole correction) then relaxed it for up to 12 steps, towards 0.12 eV/Å. Atoms tagged 0 stayed where the potentials put them, and those tagged 2 moved as one body. A threshold shift is the vacuum step of a blank, which is the same stack with a layer of HfO₂, less this stack's. The learned potential is poor for open 4f shells, so it melted Y in place of Eu, and only the DFT relaxation tells the two apart. There Eu is trivalent, with its 4f electrons held in the core, so their levels are left out of the gap. Our DFT code has no PAW file of Eu, Gd or Yb with 4f in the core, so VASP calculated these cells. The undoped ones are our DFT code's.", "check_against_measurements": "This method missed its check: for six elements, differences between mean shifts were 0.32 V off, where 0.25 was allowed and predicting no change gives 0.44. That supports a large change's direction, and not its size. The other quantities are unchecked. No measured shift was compared for Eu. Measured with Y alone, in other stacks: −0.14 V for 0.1 nm of its oxide, and −0.22 V for 0.7 nm (Zheng et al., IEEE Transactions on Electron Devices, 2022).", "limits": "There is no silicon channel, gate metal or fixed charge, and the layer was put at the interface by hand. The potentials have no explicit long-range electrostatics. PET-MAD's energies favour large dipoles more than r²SCAN's do, so it probably exaggerates differences between layers. The slab's free faces can set its gap. The melt's height is fixed by an assumed volume for each oxide, which the added thickness mostly repeats.", "note": "This is one small glass. Its step scatters from glass to glass by 0.6 to 1.2 V, depending on the layer, so only the mean of many is a prediction. A state's shares are of its weight inside VASP's PAW spheres, and another division would give other shares.", "zero_of_the_shifts": "The blank only adds HfO₂ to HfO₂, which should shift nothing, yet its vacuum step lies 0.26 ± 0.05 V from that of the stack with no layer, for an unknown cause. So the zero of these shifts is unsure by about that much, and those from the blank were mostly more negative than the measured ones.", "threshold_shift_of_all_cells_V": {"mean": -0.601, "standard_error": 0.073, "cells": 128, "mean_from_the_stack_with_no_layer": -0.336}, "r2SCAN": {"vacuum_step_hafnia_less_silica_eV": 0.881, "slab_gap_eV": 3.209, "highest_filled_state_shares": {"Si": 0.0, "O": 0.95, "Hf": 0.05, "Y": 0.0, "Eu": 0.0}, "lowest_empty_state_shares": {"Si": 0.23, "O": 0.5, "Hf": 0.02, "Y": 0.19, "Eu": 0.07}, "threshold_shift_V": -2.277, "largest_force_left_eV_per_angstrom": 0.3, "dopants": {"Eu": {"effective_coordination_number": 4.54, "oxygen_bond_angstrom": 2.263, "share_of_its_oxygens_on_Si": 0.6, "share_of_its_oxygens_on_Hf": 0.4}, "Y": {"effective_coordination_number": 5.17, "oxygen_bond_angstrom": 2.261, "share_of_its_oxygens_on_Si": 0.33, "share_of_its_oxygens_on_Hf": 0.7}}, "Si_O_Si_bridges": 43, "oxygens_on_one_Si": 10, "O_O_bonds": 0}, "structure_from_the_learned_potentials": {"cell_angstrom": [10.5, 10.5, 29.0], "elements": "Si O O Si O O O O O O O O O O Si O O O O Si O Si O Si O O O Si O O Si O Si Si O O O O O Si O O Si Si Si Si Si O O O O O O Si Si O O O Si Si Si Si O O O O O O Si Si O O O O Hf O O Hf Hf O O Hf O O O O O Hf Hf O O Hf Hf O O Hf O O O O O Hf O O O Hf Hf Hf O O Hf O O O Hf O O O O O O O O Hf O Hf Hf Hf Hf O O O O O O O O Hf Hf Hf Hf O O O O Y O Y Y Y O O Eu O Y O O O O Eu O O O Y", "tags": "10011111001101001000000010101101100110010001010000011001001111001111100122122122222111111222112121112121222112121222112211221121211122121222111111111111111111111111", "positions_angstrom": [[5.563, 5.294, 9.812], [6.033, 1.217, 6.24], [3.886, 8.082, 8.556], [3.295, 5.071, 11.713], [4.942, 1.382, 18.296], [0.677, 9.257, 11.953], [9.955, 0.329, 10.086], [6.576, 4.097, 10.236], [4.447, 2.524, 7.967], [1.002, 2.716, 5.203], [3.045, 3.531, 12.074], [8.524, 3.247, 11.895], [8.086, 0.843, 7.926], [1.454, 7.615, 9.682], [3.244, 1.565, 8.496], [6.092, 9.52, 7.772], [1.809, 5.742, 11.599], [9.304, 9.105, 7.975], [6.905, 5.936, 5.969], [1.547, 9.244, 5.807], [5.449, 5.414, 8.219], [9.769, 4.477, 8.436], [0.288, 3.91, 7.336], [2.596, 6.413, 5.93], [0.396, 1.293, 12.473], [10.462, 9.365, 5.528], [7.887, 9.399, 10.034], [6.982, 0.121, 6.942], [7.431, 8.065, 12.546], [4.026, 5.079, 10.278], [2.14, 1.703, 5.818], [8.897, 10.402, 12.638], [7.603, 9.552, 13.171], [4.805, 9.402, 8.743], [7.857, 9.764, 5.874], [8.882, 3.369, 9.243], [3.249, 8.9, 12.187], [8.753, 5.523, 7.746], [1.642, 5.239, 5.332], [3.393, 2.063, 11.522], [5.622, 3.816, 6.068], [9.032, 7.354, 5.911], [8.516, 5.862, 6.182], [10.222, 0.019, 11.669], [4.952, 2.414, 6.416], [1.56, 1.112, 13.686], [9.152, 8.893, 6.34], [4.192, 6.049, 5.911], [2.104, 0.169, 5.266], [2.278, 7.878, 5.225], [9.487, 4.816, 5.321], [2.754, 1.842, 10.03], [1.665, 10.061, 14.223], [5.515, 5.344, 6.583], [2.284, 7.912, 8.307], [5.313, 9.808, 10.259], [2.138, 6.531, 7.485], [2.01, 1.713, 7.454], [8.786, 10.272, 9.032], [1.903, 8.889, 13.014], [0.748, 6.392, 10.527], [7.822, 3.058, 10.474], [3.814, 0.082, 8.334], [1.738, 9.137, 7.411], [0.194, 5.285, 9.488], [2.914, 1.21, 12.811], [6.08, 6.656, 10.526], [4.948, 1.741, 11.348], [6.033, 0.58, 11.067], [0.465, 4.179, 5.746], [3.65, 2.209, 5.469], [6.333, 10.383, 12.517], [7.254, 10.189, 23.73], [2.006, 3.178, 23.748], [6.543, 8.139, 15.966], [2.007, 10.183, 23.736], [4.45, 6.675, 23.797], [9.701, 6.626, 17.664], [5.879, 3.178, 22.256], [9.694, 3.182, 23.794], [7.254, 3.185, 23.724], [0.634, 10.183, 22.264], [9.696, 6.685, 23.788], [7.237, 2.158, 17.548], [8.756, 6.598, 19.609], [3.726, 8.203, 19.52], [7.542, 9.478, 14.755], [6.046, 1.506, 16.173], [7.566, 4.913, 19.584], [2.006, 6.685, 23.746], [4.45, 3.173, 23.792], [0.636, 3.184, 22.273], [1.677, 4.83, 19.587], [2.047, 4.781, 15.138], [10.019, 4.933, 21.978], [4.585, 9.838, 18.32], [2.043, 8.431, 21.784], [0.72, 10.314, 20.092], [5.954, 10.152, 19.975], [8.543, 0.208, 19.312], [7.291, 8.432, 21.779], [4.674, 6.624, 18.709], [10.017, 8.434, 21.972], [1.11, 6.686, 20.137], [2.046, 4.935, 21.791], [8.549, 8.433, 23.361], [3.298, 1.426, 23.369], [6.981, 1.496, 19.532], [3.648, 4.974, 19.348], [7.292, 4.941, 21.775], [1.726, 8.653, 19.572], [4.449, 10.175, 23.794], [8.598, 4.89, 17.787], [9.696, 10.183, 23.787], [8.546, 1.433, 23.358], [7.289, 1.434, 21.772], [8.522, 2.914, 19.787], [6.153, 6.593, 20.127], [10.018, 1.436, 21.974], [4.763, 1.426, 21.972], [5.812, 8.186, 17.947], [0.59, 8.1, 18.041], [4.768, 4.929, 21.981], [3.298, 8.425, 23.37], [5.902, 3.235, 20.045], [4.61, 3.408, 18.299], [8.546, 4.933, 23.361], [1.158, 3.478, 16.558], [5.88, 10.179, 22.262], [0.757, 3.164, 20.161], [5.468, 10.082, 16.436], [2.668, 3.212, 17.769], [2.042, 1.438, 21.784], [4.766, 8.427, 21.979], [0.015, 6.911, 15.811], [7.256, 6.684, 23.74], [5.978, 4.97, 18.099], [0.637, 6.684, 22.269], [5.885, 6.679, 22.266], [3.301, 4.926, 23.374], [10.113, 1.588, 19.389], [9.511, 4.212, 14.9], [4.968, 7.847, 14.585], [5.067, 3.304, 16.221], [7.302, 2.226, 14.826], [7.464, 4.253, 16.164], [8.209, 7.916, 17.217], [7.625, 8.496, 19.488], [4.242, 5.724, 15.149], [1.852, 8.194, 16.246], [7.235, 1.488, 10.413], [3.539, 6.798, 16.92], [5.057, 7.861, 12.457], [1.758, 7.585, 13.946], [9.161, 2.43, 13.765], [1.015, 2.117, 14.788], [4.165, 5.814, 12.84], [0.738, 5.066, 17.813], [6.479, 6.093, 15.602], [0.442, 5.785, 14.097], [2.666, 9.676, 17.818], [0.04, 2.118, 17.572], [10.005, 6.789, 11.463], [8.111, 7.408, 10.619]]}, "structure_after_r2SCAN": {"cell_angstrom": [10.5, 10.5, 29.0], "elements": "Si O O Si O O O O O O O O O O Si O O O O Si O Si O Si O O O Si O O Si O Si Si O O O O O Si O O Si Si Si Si Si O O O O O O Si Si O O O Si Si Si Si O O O O O O Si Si O O O O Hf O O Hf Hf O O Hf O O O O O Hf Hf O O Hf Hf O O Hf O O O O O Hf O O O Hf Hf Hf O O Hf O O O Hf O O O O O O O O Hf O Hf Hf Hf Hf O O O O O O O O Hf Hf Hf Hf O O O O Y O Y Y Y O O Eu O Y O O O O Eu O O O Y", "tags": "10011111001101001000000010101101100110010001010000011001001111001111100122122122222111111222112121112121222112121222112211221121211122121222111111111111111111111111", "positions_angstrom": [[5.588, 5.36, 9.807], [6.033, 1.217, 6.24], [3.886, 8.082, 8.556], [3.306, 5.161, 11.659], [4.576, 1.798, 17.858], [0.512, 9.333, 11.816], [9.973, 0.482, 9.959], [6.6, 4.176, 10.248], [4.447, 2.524, 7.967], [1.002, 2.716, 5.203], [3.114, 3.622, 12.028], [8.564, 3.315, 11.864], [8.086, 0.843, 7.926], [1.419, 7.648, 9.653], [3.244, 1.565, 8.496], [6.092, 9.52, 7.772], [1.809, 5.762, 11.506], [9.304, 9.105, 7.975], [6.905, 5.936, 5.969], [1.547, 9.244, 5.807], [5.449, 5.414, 8.219], [9.769, 4.477, 8.436], [0.288, 3.91, 7.336], [2.596, 6.413, 5.93], [0.437, 1.438, 12.292], [10.462, 9.365, 5.528], [7.93, 9.495, 10.046], [6.982, 0.121, 6.942], [7.476, 8.226, 12.482], [4.044, 5.159, 10.228], [2.14, 1.703, 5.818], [8.863, 10.645, 12.523], [7.614, 9.732, 13.07], [4.805, 9.402, 8.743], [7.857, 9.764, 5.874], [8.878, 3.38, 9.216], [3.11, 9.135, 11.87], [8.753, 5.523, 7.746], [1.642, 5.239, 5.332], [3.395, 2.148, 11.478], [5.622, 3.816, 6.068], [9.032, 7.354, 5.911], [8.516, 5.862, 6.182], [10.19, 0.188, 11.55], [4.952, 2.414, 6.416], [1.517, 1.26, 13.564], [9.152, 8.893, 6.34], [4.192, 6.049, 5.911], [2.104, 0.169, 5.266], [2.278, 7.878, 5.225], [9.487, 4.816, 5.321], [2.72, 1.883, 10.006], [1.561, 10.177, 14.02], [5.515, 5.344, 6.583], [2.284, 7.912, 8.307], [5.343, 9.85, 10.226], [2.138, 6.531, 7.485], [2.01, 1.713, 7.454], [8.818, 10.317, 9.002], [1.823, 9.018, 12.792], [0.742, 6.409, 10.483], [7.832, 3.122, 10.466], [3.814, 0.082, 8.334], [1.738, 9.137, 7.411], [0.19, 5.304, 9.457], [2.939, 1.338, 12.798], [6.122, 6.754, 10.426], [4.935, 1.819, 11.219], [6.033, 0.672, 10.985], [0.465, 4.179, 5.746], [3.65, 2.209, 5.469], [6.302, 10.499, 12.432], [6.922, 10.6, 23.314], [1.674, 3.589, 23.332], [6.328, 8.47, 15.72], [1.674, 10.594, 23.32], [4.117, 7.086, 23.381], [9.44, 6.994, 17.388], [5.546, 3.589, 21.84], [9.361, 3.593, 23.378], [6.921, 3.596, 23.308], [0.301, 10.594, 21.848], [9.363, 7.096, 23.372], [6.851, 2.642, 17.206], [8.461, 6.973, 19.283], [3.416, 8.632, 19.145], [7.521, 9.746, 14.639], [5.683, 1.93, 15.838], [7.24, 5.327, 19.214], [1.674, 7.096, 23.33], [4.117, 3.584, 23.376], [0.303, 3.596, 21.857], [1.398, 5.201, 19.208], [1.843, 4.994, 14.858], [9.686, 5.344, 21.562], [4.291, 10.251, 17.93], [1.71, 8.842, 21.368], [0.386, 10.703, 19.69], [5.624, 10.578, 19.568], [8.212, 0.629, 18.932], [6.958, 8.844, 21.363], [4.345, 7.036, 18.394], [9.685, 8.845, 21.556], [0.811, 7.076, 19.706], [1.713, 5.346, 21.375], [8.216, 8.844, 22.945], [2.966, 1.837, 22.953], [6.684, 1.91, 19.17], [3.369, 5.392, 19.033], [6.96, 5.352, 21.359], [1.42, 9.053, 19.198], [4.117, 10.586, 23.378], [8.281, 5.295, 17.451], [9.363, 10.594, 23.371], [8.213, 1.844, 22.942], [6.957, 1.845, 21.356], [8.191, 3.314, 19.408], [5.853, 7.006, 19.739], [9.685, 1.847, 21.558], [4.43, 1.837, 21.556], [5.484, 8.568, 17.584], [0.279, 8.513, 17.675], [4.435, 5.34, 21.565], [2.966, 8.836, 22.954], [5.572, 3.642, 19.649], [4.3, 3.83, 17.959], [8.213, 5.344, 22.945], [0.828, 3.817, 16.268], [5.548, 10.59, 21.846], [0.414, 3.572, 19.763], [5.255, 10.5, 16.094], [2.341, 3.661, 17.529], [1.71, 1.849, 21.368], [4.434, 8.838, 21.563], [-0.315, 7.258, 15.462], [6.923, 7.095, 23.324], [5.635, 5.4, 17.702], [0.304, 7.095, 21.853], [5.552, 7.09, 21.85], [2.969, 5.337, 22.958], [9.797, 1.97, 19.06], [9.466, 4.31, 14.836], [4.732, 8.244, 14.397], [4.735, 3.755, 15.838], [7.057, 2.536, 14.543], [7.204, 4.601, 15.84], [7.935, 8.276, 16.975], [7.324, 8.893, 19.13], [3.968, 5.965, 14.985], [1.57, 8.534, 15.934], [7.234, 1.571, 10.35], [3.205, 7.13, 16.636], [4.976, 8.111, 12.307], [1.756, 7.703, 13.702], [9.065, 2.493, 13.784], [0.924, 2.236, 14.656], [4.156, 5.993, 12.72], [0.412, 5.433, 17.455], [6.314, 6.47, 15.239], [0.196, 6.01, 13.812], [2.383, 10.061, 17.418], [-0.276, 2.406, 17.223], [10.004, 6.785, 11.438], [8.128, 7.493, 10.612]]}, "run_times": ["melt and quench of 2 cells with the learned potential PET-MAD, 64 runs (164 atoms): 2,312 to 5,777 s each on 4 vCPUs (AMD EPYC, Intel Xeon).", "r²SCAN relaxation in VASP, 128 runs (164 atoms): 1,114 to 4,416 s each on 16 vCPUs (AMD EPYC, Intel Xeon).", "HSE06 single point in VASP, 4 runs (164 atoms): 1,417 to 2,151 s each on 16 vCPUs (AMD EPYC)."]}